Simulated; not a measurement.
{"formula": "Cs2SnI5Br", "space_group": "I4mm", "property": "relaxed structure and formation energy", "method": {"name": "r²SCAN+rVV10", "program": "dft"}, "notes": ["A learned potential took the relaxation's first steps, and DFT finished it. No distortion of lower symmetry was looked for, except any that an order of spins or orbitals brings, so the crystal may be unstable against one.", "The values with spin–orbit coupling rest on a further run, with no atom moved. All the others leave it out.", "The hull is built from a list of measured and predicted phases of these elements, in the same method. Most of those were relaxed by a learned potential and then loosely by DFT, which in a few left the potential's cell as it was.", "A label such as I1 counts that element's sites, in the structure's order.", "The formation energy is relative to bcc Cs, grey Sn, solid I₂ and solid Br₂.", "Our list of phases has no other structure of this formula, so none was compared."], "caution": "Some of these results are doubtful; see the notes after them.", "structure": {"cell": {"a": 8.16, "c": 11.427}, "sites": [["Cs", "4b", 0, 0.5, 0], ["Sn", "2a", 0, 0, 0.2482], ["I", "2a", 0, 0, 0.4995], ["I", "8c", 0.2485, 0.2485, 0.2492], ["Br", "2a", 0, 0, 0.0166]], "relaxed_in": "r²SCAN+rVV10", "before_relaxation": {"source": "a calculated one from the Alexandria database", "space_group": "I4mm", "cell": {"a": 8.391, "c": 11.998}, "sites": [["Cs", "4b", 0, 0.5, 0], ["Sn", "2a", 0, 0, 0.2488], ["I", "2a", 0, 0, 0.4914], ["I", "8c", 0.2446, 0.2446, 0.2484], ["Br", "2a", 0, 0, 0.0255]]}}, "values": {"formation_energy_eV_per_atom": -1.137, "energy_above_hull_meV_per_atom": 6, "cohesive_energy_eV_per_atom": 2.67, "band_gap_eV": 0.36, "gap_is_direct": true, "least_direct_gap_eV": 0.36, "density_g_per_cm3": 4.8, "volume_Å3_per_atom": 42.27, "magnetic_order": "none", "formation_energy_with_spin_orbit_eV_per_atom": -1.132, "band_gap_with_spin_orbit_eV": 0.28, "least_direct_gap_with_spin_orbit_eV": 0.28, "dimensions_of_bonding": 3, "is_polar": true, "nearest_neighbours_Å": {"Sn–Br": 2.65, "Sn–I": 2.87, "Cs–I": 4.05}, "neighbours": {"Cs": "10 I (4 at 4.05, 4 at 4.07 and 2 at 4.08 Å) and 2 Br at 4.08 Å [CsI₁₀Br₂ cuboctahedron]", "Sn": "1 Br at 2.65 Å and 5 I at 2.87 Å [SnBrI₅ octahedron]", "I1": "1 Sn at 2.87 Å and 4 Cs at 4.08 Å", "I2": "1 Sn at 2.87 Å and 4 Cs (2 at 4.05 and 2 at 4.07 Å)", "Br": "1 Sn at 2.65 Å and 4 Cs at 4.08 Å"}, "lowest_mixture_of_other_formulas": [{"formula": "Cs2SnI6", "space_group": "Fm-3m", "share_of_atoms": 0.833, "formation_energy_eV_per_atom": -1.08, "structure_is_from": "the Materials Project"}, {"formula": "Cs2SnBr6", "space_group": "Fm-3m", "share_of_atoms": 0.167, "formation_energy_eV_per_atom": -1.459, "structure_is_from": "the Materials Project"}], "energy_above_that_mixture_meV_per_atom": 6}, "measured": ["Measured on Cs2SnI5Br (alloy, Fm-3m): band gap 1.38 eV (film, optical absorption edge).", "Measured on Cs2SnI5Br (alloy, Fm-3m): optical gap 1.38 eV (film, UV-vis-NIR absorption edge)."], "notes_on_the_results": {"notes": ["With a gap as narrow as this crystal's, r²SCAN+rVV10 can put the wrong valley lowest, as it does in Ge.", "No moments survive from a start with parallel spins.", "The band gap is direct, at Γ.", "Spin–orbit coupling changes the gap by at most a third, and on average narrows the direct gaps by under a third of the least one, so the bands are taken not to be inverted by it.", "In r²SCAN+rVV10, a gap as narrow as this crystal's is often half the real one, or less."], "on_the_method": {"known_error": "On compounds with a large volume per atom in our tests, it missed measured formation enthalpies by 0.06 eV per atom and volumes by 1.7% on average. Its competing phases and elements may have used any of our builds. Put on one zero, their energies agreed within 0.13 meV per atom in nine of ten, but about one magnetic run in fifty ended in another state."}}, "run_times": {"relaxation_and_ground_state": ["The learned potential PET-MAD, first guess at the structure, which DFT may not use (9 atoms): 21 s on 4 vCPUs (AMD EPYC).", "r²SCAN+rVV10 single point, 4 runs (9 atoms, 3×3×3 k-mesh): from 12 s to 32 s (spin-polarised) on 4 vCPUs (Intel Xeon), summing to 78 s.", "r²SCAN+rVV10 relaxation, 2 runs (9 atoms): 7 s (5×5×5 k-mesh, 2 steps) and 11 s (75 k-points, 6 steps) on 16 vCPUs (Intel Xeon).", "r²SCAN+rVV10 single point with band energies (9 atoms, 75 k-points, bands at 59 k-points): 18 s on 16 vCPUs (Intel Xeon).", "r²SCAN+rVV10 single point with band energies (9 atoms, 75 k-points, bands at 3 k-points): 23 s on 4 vCPUs (Intel Xeon).", "r²SCAN+rVV10+SOC single point with band energies, 2 runs (9 atoms, 3×3×3 k-mesh): 14 s (bands at 8 k-points) and 15 s (with a search for the band edges over many further k-points) on 16 vCPUs (Intel Xeon).", "Together these used 25 vCPU-minutes."]}}